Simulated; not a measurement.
{"formula": "K2LiNiCl6", "space_group": "R-3m", "property": "Bader charges", "method": {"name": "r²SCAN+U (U = 2.4 eV on Ni), with Bader's analysis of the density", "program": "our DFT code", "known_error": "In our tests on over 100 crystals, our DFT code's and VASP's mean charges of an element differed by 0.01 e in the median, and by about 0.3 e at most, in perchlorates, where our DFT code's match a calculation with all the electrons."}, "notes": ["Sites are numbered by element in the order of the structure's list, and are given only where an element's atoms differ by 0.05 e or more.", "A Bader charge is not an oxidation state: in a salt it's usually smaller, and in an alloy it also counts how the atoms share the space.", "Our own script averages the atoms' charges, and gives any maximum of the density on a bond between two like atoms of a non-metal or metalloid to those atoms.", "Electrons between the atoms, as in an electride, count as an atom's unless the density has a maximum there.", "The remaining notes are on the crystal's structure and ground state.", "r²SCAN+U can choose the wrong magnetic order, or give one to a crystal that really has none."], "caution": "The crystal's structure or ground state is in some doubt; see the notes after the results.", "structure": {"cell": {"a": 6.775, "c": 35.314}, "sites": [["K", "6c", 0, 0, 0.1239], ["K", "6c", 0, 0, 0.2982], ["Li", "6c", 0, 0, 0.4152], ["Ni", "3a", 0, 0, 0], ["Ni", "3b", 0, 0, 0.5], ["Cl", "18h", 0.1609, 0.8391, 0.4617], ["Cl", "18h", 0.1624, 0.8376, 0.0395]], "relaxed_in": "r²SCAN+U (U = 2.4 eV on Ni)", "starting_structure": "a calculated one from the Alexandria database"}, "values": {"mean_charges_e": {"K": 0.89, "Li": 0.91, "Ni": 1.17, "Cl": -0.64}, "charges_of_unlike_sites_e": {"Cl1": -0.61, "Cl2": -0.68}, "mean_basin_volumes_Å3": {"K": 21.9, "Li": 3.5, "Ni": 9.3, "Cl": 29.6}}, "ground_state": {"method": "r²SCAN+U", "program": "our DFT code", "energy_above_hull_meV_per_atom": 65, "magnetic_order": "ferromagnetic", "kind_of_order_is_decided_in_this_method": false}, "notes_on_the_results": {"notes": ["The remaining notes are on the crystal's structure and ground state.", "The magnetic order is undecided, since the lowest states are too close to rank with confidence.", "The crystal comes out as a metal with its U, which suits insulators: a U favours moments, and an order of charges or orbitals that would open a gap can be missed."]}, "run_times": {"this_property": ["Our DFT code, r²SCAN+U single point with Bader charges (20 atoms, 242 k-points, spin-polarised): 82 s on 16 vCPUs (Intel Xeon)."]}}